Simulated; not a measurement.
{"formula": "ZrSiO4", "space_group": "I4_1/amd", "property": "the electronic permittivity and Born charges in a chosen functional, on the same structure", "method": {"name": "the electrons' response, starting from the crystal as relaxed in r²SCAN", "program": "our DFT code", "settings": {"functional": "r2scan"}, "run_in": "r²SCAN", "as_run": ["Our DFT code calculated the response to a field by perturbation theory in r²SCAN, on the structure from r²SCAN."], "by_quantity": ["birefringence: r²SCAN, on the structure from r²SCAN, of the electrons alone, at long wavelengths; in size", "electronic permittivity: r²SCAN, on the structure from r²SCAN", "refractive index: r²SCAN, on the structure from r²SCAN, of the electrons alone, at long wavelengths"], "in_general": "Perturbation theory in the chosen functional, with no U, gives the electrons' response to a uniform field, with local fields and exchange and correlation. The structure and magnetic order stay the ground state's, so a difference between functionals is the electrons' alone. Against about 20 crystals' measurements, the mean permittivity in PBEsol was typically 10% high, in r²SCAN 4% high and in HSE06 2% off, more at narrow gaps. Our DFT code, or in a repeat VASP, gives the permittivity and the Born charges, and our own scripts impose the crystal's symmetry and the charges' sum rule, and take square roots for the indices."}, "notes": ["Our DFT code calculated the response to a field by perturbation theory in r²SCAN, on the structure from r²SCAN."], "values": {"electronic_permittivity_in_r²SCAN": 3.87, "refractive_index_in_r²SCAN": 1.968, "birefringence_in_r²SCAN": 0.052}, "structure": {"origin_choice": 2, "cell": {"a": 6.624, "c": 5.988}, "sites": [["Zr", "4a", 0, 0.75, 0.125], ["Si", "4b", 0, 0.25, 0.375], ["O", "16h", 0, 0.066, 0.1959]], "relaxed_in": "r²SCAN", "starting_structure": "a measured one from the Crystallography Open Database"}, "notes_on_the_results": {"notes": ["Electronic permittivity ε∞, with the ions held: 3.81 in the plane of a and b and 4.01 along c, with a mean of 3.87. Well below the gap and above the vibrations, the mean gives a refractive index of 1.968, and the birefringence is 0.052, with the higher index for a field along c.", "Born charges in e, as means over directions: Zr +5.17, Si +3.62 (principal values +3.22, +3.22 and +4.40), O −2.20 (principal values −3.23, −2.20 and −1.16)."]}, "run_times": {"this_calculation": ["Our DFT code, r²SCAN single point (12 atoms, 4×4×4 k-mesh): 2 s on 4 vCPUs (AMD EPYC).", "Our DFT code, r²SCAN DFPT permittivity and Born charges with their ground state (12 atoms, 4×4×4 k-mesh): 45 s on 4 vCPUs (AMD EPYC).", "Together these used 3.1 vCPU-minutes."]}}